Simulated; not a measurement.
{"formula": "Tb2Sn2O7", "space_group": "Fd-3m", "property": "infrared spectrum", "method": {"name": "r²SCAN, from the harmonic vibrations at Γ and the Born charges", "program": "our DFT code", "known_error": "In our tests of r²SCAN on 200 measured infrared and Raman lines of 41 crystals, half of the frequencies were within 1.6% and nine in ten within 7%, soft ones worst, but no intensity was compared with a measurement; none of those tests used our PAW files with 4f in the core."}, "notes": ["By symmetry, the optical modes are A1g + Eg + 4T2g, seen in Raman spectra alone; 7T1u, seen in infrared spectra alone; and 3A2u + 3Eu + 2T1g + 4T2u, seen in neither.", "Only a few kinds of bond are examined in naming a mode's motion, so it may also stretch others.", "The lines are at their harmonic, transverse frequencies. Stability away from Γ wasn't calculated. Intensities are areas, averaged over directions and for a mole of the formula as it's written. A relative one has the largest as 100, and is null where symmetry forbids the line. Only the main shares of the kinetic energy are given.", "The values leave out spin–orbit coupling.", "The remaining notes are on the crystal's structure and ground state.", "Tb is calculated as trivalent, with its 4f electrons held in the core, so their moment and levels are left out. Its PAW file is pslibrary's, regenerated with an added f projector that was set by agreement with VASP.", "Tb's filled 4f level can really lie above the anions' bands, and narrow the gap greatly.", "The gap in r²SCAN is usually too narrow, unless a real 4f level lies inside it.", "The ground state's values with spin–orbit coupling are our DFT code's without it, plus the changes that VASP finds in r²SCAN, since our DFT code can't add it with our PAW files that hold 4f electrons in the core."], "values": {"infrared_active_lines": 7, "strongest_line_cm-1": 349, "its_intensity_km_per_mol": 4302, "total_intensity_km_per_mol": 8321, "highest_polar_longitudinal_frequency_cm-1": 695, "lines": [{"frequency_cm-1": 62, "symmetry": "T2u", "relative_intensity": null, "raman_active": false, "kinetic_energy": "Tb 99%"}, {"frequency_cm-1": 99, "symmetry": "Eu", "relative_intensity": null, "raman_active": false, "kinetic_energy": "Tb 80%, Sn 17%"}, {"frequency_cm-1": 102, "symmetry": "T1u", "relative_intensity": 9, "raman_active": false, "kinetic_energy": "Tb 45%, Sn 44%"}, {"frequency_cm-1": 134, "symmetry": "T1u", "relative_intensity": 3, "raman_active": false, "kinetic_energy": "Tb 92%"}, {"frequency_cm-1": 164, "symmetry": "T2u", "relative_intensity": null, "raman_active": false, "kinetic_energy": "Sn 89%"}, {"frequency_cm-1": 175, "symmetry": "Eu", "relative_intensity": null, "raman_active": false, "kinetic_energy": "Sn 41%, O 41%, Tb 18%"}, {"frequency_cm-1": 207, "symmetry": "T1u", "relative_intensity": 33, "raman_active": false, "kinetic_energy": "Sn 64%, O 31%"}, {"frequency_cm-1": 240, "symmetry": "A2u", "relative_intensity": null, "raman_active": false, "kinetic_energy": "Tb 86%"}, {"frequency_cm-1": 244, "symmetry": "T1g", "relative_intensity": null, "raman_active": false, "kinetic_energy": "O 100%"}, {"frequency_cm-1": 276, "symmetry": "A2u", "relative_intensity": null, "raman_active": false, "kinetic_energy": "Sn 87%"}, {"frequency_cm-1": 303, "symmetry": "T1u", "relative_intensity": 2, "raman_active": false, "kinetic_energy": "O 86%"}, {"frequency_cm-1": 304, "symmetry": "T2u", "relative_intensity": null, "raman_active": false, "kinetic_energy": "O 95%"}, {"frequency_cm-1": 311, "symmetry": "T2g", "relative_intensity": null, "raman_active": true, "kinetic_energy": "O 100%"}, {"frequency_cm-1": 349, "symmetry": "T1u", "relative_intensity": 100, "raman_active": false, "kinetic_energy": "O 73%, Sn 21%"}, {"frequency_cm-1": 353, "symmetry": "Eg", "relative_intensity": null, "raman_active": true, "kinetic_energy": "O 100%"}, {"frequency_cm-1": 410, "symmetry": "Eu", "relative_intensity": null, "raman_active": false, "kinetic_energy": "O 56%, Sn 41%", "motion": "stretches Sn–O"}, {"frequency_cm-1": 416, "symmetry": "T2g", "relative_intensity": null, "raman_active": true, "kinetic_energy": "O 100%"}, {"frequency_cm-1": 429, "symmetry": "T1u", "relative_intensity": 10, "raman_active": false, "kinetic_energy": "O 82%, Sn 16%"}, {"frequency_cm-1": 459, "symmetry": "A2u", "relative_intensity": null, "raman_active": false, "kinetic_energy": "O 98%"}, {"frequency_cm-1": 495, "symmetry": "A1g", "relative_intensity": null, "raman_active": true, "kinetic_energy": "O 100%"}, {"frequency_cm-1": 540, "symmetry": "T2g", "relative_intensity": null, "raman_active": true, "kinetic_energy": "O 100%"}, {"frequency_cm-1": 556, "symmetry": "T1g", "relative_intensity": null, "raman_active": false, "kinetic_energy": "O 100%", "motion": "stretches Sn–O"}, {"frequency_cm-1": 621, "symmetry": "T1u", "relative_intensity": 37, "raman_active": false, "kinetic_energy": "O 95%", "motion": "stretches Sn–O"}, {"frequency_cm-1": 705, "symmetry": "T2u", "relative_intensity": null, "raman_active": false, "kinetic_energy": "O 95%", "motion": "stretches Sn–O"}, {"frequency_cm-1": 744, "symmetry": "T2g", "relative_intensity": null, "raman_active": true, "kinetic_energy": "O 100%", "motion": "stretches Sn–O"}]}, "structure": {"origin_choice": 2, "cell": {"a": 10.417}, "sites": [["Tb", "16c", 0, 0, 0], ["Sn", "16d", 0.5, 0.5, 0.5], ["O", "8a", 0.125, 0.125, 0.125], ["O", "48f", 0.4128, 0.125, 0.125]], "relaxed_in": "r²SCAN", "starting_structure": "a calculated one from the Materials Project"}, "ground_state": {"method": "r²SCAN", "program": "our DFT code", "energy_above_hull_meV_per_atom": 0, "magnetic_order_without_4f_moments": "none"}, "notes_on_the_results": {"notes": ["The Born charges, as means over directions and each element's atoms, are 3.95 for Tb, 4.12 for Sn and −2.31 for O. A flat surface's strongest phonon polariton, at which the permittivity is −1, lies at 674 cm⁻¹, and most of its motion is that of lines of higher frequency than the one at 349 cm⁻¹."]}, "run_times": {"this_property": ["Our DFT code, r²SCAN DFPT Γ-point phonons, permittivity and Born charges with their ground state (22 atoms, 3×3×3 k-mesh, 4×4×4 k-mesh for the field's response in a reduced basis): 7.2 min on 4 vCPUs (Intel Xeon 6975P-C)."]}}